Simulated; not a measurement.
{"formula": "Rh2Bi5", "space_group": "C2/c", "property": "relaxed structure and formation energy", "method": {"name": "r²SCAN+rVV10", "program": "dft"}, "notes": ["The hull is built from a list of measured and predicted phases of these elements, in the same method. Most of those were relaxed by a learned potential and then loosely by DFT, which in a few left the potential's cell as it was.", "In our tests the cohesive energies of 22 transition metals missed by 0.4 eV per atom on average, and a compound carries its elements' errors in proportion.", "Without spin–orbit coupling, which lowers free atoms of Tl, Pb, Bi and Po, the cohesive energy is too high.", "The states at the Fermi level are averaged over about 0.1 eV.", "A label such as Bi1 counts that element's sites, in the structure's order.", "The formation energy is relative to fcc Rh and rhombohedral Bi.", "Our list of phases has no other structure of this formula, so none was compared."], "values": {"formation_energy_eV_per_atom": -0.089, "energy_above_hull_meV_per_atom": 110, "cohesive_energy_eV_per_atom": 3.57, "band_gap_eV": 0.0, "states_at_fermi_level_per_eV_per_atom": 0.51, "unenhanced_sommerfeld_coefficient_mJ_per_K2_per_mol_of_atoms": 1.21, "density_g_per_cm3": 12.05, "volume_Å3_per_atom": 24.63, "magnetic_order": "none", "formation_energy_with_spin_orbit_eV_per_atom": -0.037, "band_gap_with_spin_orbit_eV": 0.0, "states_at_fermi_level_with_spin_orbit_per_eV_per_atom": 0.51, "dimensions_of_bonding": 3, "is_polar": false, "nearest_neighbours_Å": {"Rh–Bi": 2.74}, "neighbours": {"Rh": "8 Bi at 2.74 to 3.15 Å", "Bi1": "4 Rh (2 at 2.81 and 2 at 2.94 Å) and 2 Bi at 3.16 Å", "Bi2": "3 Rh (1 at 2.74, 1 at 2.78 and 1 at 3.15 Å, the nearest two 128° apart) and 6 Bi at 3.25 to 3.54 Å", "Bi3": "3 Rh (2 at 2.90 and 1 at 2.98 Å) and 2 Bi at 3.16 and 3.25 Å"}, "lowest_mixture_of_other_formulas": [{"formula": "RhBi2", "space_group": "P2_1/c", "share_of_atoms": 0.857, "formation_energy_eV_per_atom": -0.232, "structure_is_from": "the Materials Project"}, {"formula": "Bi", "share_of_atoms": 0.143}], "energy_above_that_mixture_meV_per_atom": 110}, "structure": {"cell": {"a": 15.115, "b": 6.843, "c": 6.818, "beta": 102.07}, "sites": [["Rh", "8f", 0.1093, 0.237, 0.0802], ["Bi", "4e", 0, 0.9524, 0.25], ["Bi", "8f", 0.0905, 0.3841, 0.4493], ["Bi", "8f", 0.2106, 0.103, 0.7878]], "relaxed_in": "r²SCAN+rVV10", "before_relaxation": {"source": "a calculated one from the Alexandria database", "space_group": "C2/c", "cell": {"a": 15.26, "b": 6.931, "c": 6.894, "beta": 101.65}, "sites": [["Rh", "8f", 0.1069, 0.2389, 0.0797], ["Bi", "4e", 0, 0.9496, 0.25], ["Bi", "8f", 0.09, 0.3803, 0.4524], ["Bi", "8f", 0.2125, 0.0966, 0.7943]]}}, "notes_on_the_results": {"notes": ["DFT reaches this structure both by itself and after a learned potential has taken the relaxation's first steps. No distortion of lower symmetry was looked for, except any that an order of spins or orbitals brings, so the crystal may be unstable against one.", "The values with spin–orbit coupling rest on a further run, with no atom moved. All the others leave it out. In our tests on four compounds of Pb, formation energies lay 0.12 eV per atom below measured enthalpies on average without the coupling, and 0.03 below with it. The coupling's change in the states at the Fermi level is only rough, above all near a band's edge, since its tetrahedra aren't corrected for the bands' curvature.", "No lower state came from starting with parallel or opposed spins."], "on_the_method": {"known_error": "On compounds with a large volume per atom in our tests, it missed measured formation enthalpies by 0.06 eV per atom and volumes by 1.7% on average. Its competing phases and elements may have used any of our builds. Put on one zero, their energies agreed within 0.13 meV per atom in nine of ten, but about one magnetic run in fifty ended in another state."}}, "run_times": {"relaxation_and_ground_state": ["The learned potential PET-MAD, first guess at the structure, which DFT may not use (14 atoms): 11 s on 4 vCPUs (AMD EPYC).", "r²SCAN+rVV10 single point, 2 runs (14 atoms, 30 k-points, spin-polarised): 41 s each on 4 vCPUs (Intel Xeon).", "r²SCAN+rVV10 single point, 9 runs: from 8 s (14 atoms, 96 k-points, light settings) to 26 s (28 atoms, 48 k-points, spin-polarised, light settings) on 16 vCPUs, summing to 3.0 min.", "r²SCAN+rVV10 relaxation, 2 runs (14 atoms): 19 s (48 k-points, 5 steps) and 30 s (120 k-points, 7 steps) on 16 vCPUs (Intel Xeon).", "r²SCAN+rVV10 single point with band energies (14 atoms, 135 k-points, bands at 198 k-points): 31 s on 16 vCPUs (Intel Xeon).", "r²SCAN+rVV10 single point with density of states (14 atoms, 50 k-points, 400-point k-mesh for the density of states): 24 s on 16 vCPUs (Intel Xeon).", "r²SCAN+rVV10+SOC single point with density of states (14 atoms, 50 k-points, 400-point k-mesh for the density of states): 85 s on 16 vCPUs (Intel Xeon).", "Together these used 1.7 vCPU-hours."]}}